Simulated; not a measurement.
{"formula": "MnNiP2", "space_group": "Pmc2_1", "property": "altermagnetism and spin splitting", "method": {"name": "r²SCAN", "program": "dft", "known_error": "Its classing of a given order agreed with a second analysis for all 137 antiferromagnets in our tests, so it is as sure as the calculated order and structure."}, "notes": ["In the calculated order, spins are opposed in all of the Mn–Mn pairs at 2.67 Å and in none at 3.26 Å. The real crystal's pattern can be another.", "The remaining notes are on the crystal's structure and ground state.", "r²SCAN can give a metal moments that are too large, or that the real one lacks, and can choose the wrong order."], "values": {"is_altermagnet": false, "largest_spin_moment_within_a_sphere_μB": 1.96, "best_other_order_less_best_altermagnet_meV_per_magnetic_atom": -8.5}, "structure": {"cell": {"a": 3.263, "b": 5.726, "c": 5.184}, "sites": [["Mn", "2a", 0, 0.0562, 0], ["Ni", "2b", 0.5, 0.4563, -0.0084], ["P", "2a", 0, 0.3233, 0.684], ["P", "2b", 0.5, 0.1718, 0.2989]], "relaxed_in": "r²SCAN", "starting_structure": "a calculated one from the Materials Project"}, "ground_state": {"method": "r²SCAN", "program": "dft", "energy_above_hull_meV_per_atom": 53, "magnetic_order": "antiferromagnetic"}, "notes_on_the_results": {"notes": ["It isn't an altermagnet, since a translation takes one spin's atoms to the other's, which makes the two spins' bands the same at every k-point. Of the orders that were searched, the best altermagnet lies 8.5 meV per Mn higher. That compares the best order of each sort on the structure and k-points of the search's rougher runs, and so leaves out what each gains by relaxing. The two oppose about the same shares of the near pairs of spins, so a list of orders by those shares may show them as one."]}}